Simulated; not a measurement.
{"formula": "Mn2FeNbO6", "space_group": "R3", "property": "surface energy and band edges", "of": {"face": "(1 0 -1 1)", "terminations": ["Fe, with O at 0.50 Å beneath it as cut", "O, with Mn at 0.34 Å, O at 0.62 Å, O at 1.05 Å and Nb at 1.55 Å beneath it as cut"]}, "method": {"name": "r²SCAN+U (U = 1.7 eV on Mn and 2.5 eV on Fe) on a slab", "program": "dft"}, "notes": ["The cut breaks 11.6 Fe–O (1.94 to 2.18 Å) and 11.6 Mn–O (2.09 to 2.33 Å) bonds per nm², for the two new faces together.", "The slab's two sides differ, so its energy and stress are their means, and any pair of numbers is in the order of the terminations.", "With a U, the d or f electrons at a face may have several states, and no other was sought.", "The slab is bare and stoichiometric. A learned potential (PET-OMat) chose its cut.", "The remaining notes are on the crystal's structure and ground state.", "A non-collinear magnetic order, of which none was calculated, may be lower.", "In our tests on oxides, the gap in r²SCAN with a U missed measured ones by 0.5 eV on average, and was about as often too wide as too narrow.", "r²SCAN+U can choose the wrong magnetic order, or give one to a crystal that really has none."], "caution": "Some of these results are doubtful; see the notes after them.", "structure": {"cell": {"a": 5.263, "c": 13.979}, "sites": [["Mn", "3a", 0, 0, 0], ["Mn", "3a", 0, 0, 0.4939], ["Fe", "3a", 0, 0, 0.719], ["Nb", "3a", 0, 0, 0.2156], ["O", "9b", 0.0491, 0.3416, 0.2804], ["O", "9b", 0.0529, 0.7011, 0.7816]], "relaxed_in": "r²SCAN+U (U = 1.7 eV on Mn and 2.5 eV on Fe)", "starting_structure": "a calculated one from the Materials Project", "slab": {"atoms": 100, "thickness_A": 21.7, "surface_cell": {"a": 5.26, "b": 9.8, "gamma": 90.0}}}, "values": {"mean_surface_energy_J_per_m2": null, "ionisation_energy_eV": null, "electron_affinity_eV": null}, "ground_state": {"method": "r²SCAN+U", "program": "dft", "energy_above_hull_meV_per_atom": 36, "magnetic_order": "antiferromagnetic"}, "notes_on_the_results": {"notes": ["As cut, the slab has an electric field inside, from a polar cut or from charge that passes between its sides, and it wasn't relaxed. Another termination of this face needn't have one. Such a field tilts a slab's levels, and makes its energy depend on its thickness. So its figures are unreliable, and none is given as a value."], "on_the_method": {"known_error": "None applies, since it gives no value."}}, "run_times": {"this_property": ["The learned potential PET-OMat, first guess at the structure, which DFT may not use (20 atoms): 13 s on 4 vCPUs (Intel Xeon).", "The learned potential PET-OMat, screening and relaxations of candidate slabs, 5 runs: from 62 s (at most 96 atoms, 1 face) to 8.0 min (at most 200 atoms, 7 faces) on 16 vCPUs (AMD EPYC), summing to 16 min.", "r²SCAN+U single point, 20 runs (spin-polarised): from 19 s (20 atoms, 72 k-points) to 31 min (100 atoms, 66 k-points, cell with vacuum) on 16 vCPUs (AMD EPYC), summing to 2.3 h.", "r²SCAN+U single point, 3 runs (120 atoms, spin-polarised, cell with vacuum): from 13 min (44 k-points) to 1.7 h (66 k-points) on 32 vCPUs, summing to 2.2 h.", "r²SCAN+U single point, 2 runs (20 atoms, spin-polarised): 33 s (56 k-points) and 41 s (72 k-points) on 4 vCPUs (AMD EPYC).", "r²SCAN+U relaxation in a fixed cell, 4 runs (spin-polarised, cell with vacuum): from 2.4 min (60 atoms, 8 k-points, 7 steps) to 13 min (100 atoms, 15 k-points, 9 steps) on 16 vCPUs (AMD EPYC), summing to 30 min.", "r²SCAN+U relaxation in a fixed cell (120 atoms, 28 k-points, spin-polarised, cell with vacuum, 7 steps): 10 min on 32 vCPUs (AMD EPYC).", "HSE06 single point with band energies (20 atoms, 32 k-points, bands at 4 k-points, spin-polarised): 68 s on 16 vCPUs (AMD EPYC).", "r²SCAN+U single point with band energies (20 atoms, 32 k-points, bands at 1 k-point, spin-polarised): 13 s on 4 vCPUs (AMD EPYC).", "r²SCAN+U single point with band energies (100 atoms, 18 k-points, bands at 22 k-points, spin-polarised, cell with vacuum): 6.6 min on 16 vCPUs (AMD EPYC).", "HSE06 single point, 2 runs (spin-polarised, cell with vacuum): 9.8 min (60 atoms, 8 k-points) and 19 min (80 atoms, 12 k-points) on 16 vCPUs (AMD EPYC).", "Together these used 134 vCPU-hours.", "These runs were for 5 cuts of its faces together."]}}